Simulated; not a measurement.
{"material": "amorphous Ge₀.₆B₀.₄O₁.₈ on GaN", "family": "amorphous insulators on GaN and silicon carbide", "design": {"channel": "GaN", "host": "Ge", "guest": "B", "share": 0.4, "nitrogen": 0}, "what": "one periodic stack of amorphous Ge₀.₆B₀.₄O₁.₈ and GaN(0001), with two interfaces", "formula": "Ga120B18Ge27H18N120O90", "method": "Quenched from the melt with the learned potential PET-MAD, and partly relaxed in r²SCAN with the channel's inner planes held. The barriers use this stack's line-up, HSE06 edges for the channel, and dielectric-dependent PBE0 edges for the vibrating glass. The channel is two mirrored halves, whose backs are capped with hydrogen and face each other across a gap.", "check_against_measurements": {"summary": "Barriers for holes were compared with 18 photoemission values from three groups, mostly of simple oxides on GaN. A change of insulator within one group's values was 0.63 eV off, against 1.03 eV for predicting no change, but among the metal oxides alone it was hardly better than predicting no change. Barriers for electrons failed the same check (1.6 eV off, no better than no change), and oxynitrides, the interface's own dipole and the other properties are unchecked.", "properties": {"barrier for holes": {"bar": "missed, with an error in a change of 0.63 eV, where 0.5 was allowed and predicting no change gives 1.03", "least_change_taken_as_resolved": "0.65 eV"}}, "failed": {"barrier for electrons": "an error in a change of 1.63 eV, against a bar of 0.50 and 1.60 for predicting no change"}}, "known_limit": "Against 12 measured cases on GaN and SiC, ten of this method's conduction edges were within about 0.8 eV, as often high as low. MgO's was about 3 eV too low, and that of an oxide of Al and Ti 1.5 eV too high. So a change in the barrier for electrons between insulators was no better than predicting none.", "caveats": ["By our own rule, a cell is partly crystallised if its cations' strongest Bragg peak is over half a perfect crystal's. Glassy ones have 0.15 to 0.4 of it, and some lie between.", "The hybrid's gaps of these glasses can miss those of real films by about 2 eV either way. Silica's is 9.9 eV against a measured 8.9 (Afanas'ev and Stesmans, 2000), and MgO's barriers on GaN are 2.3 eV for holes and 0.1 for electrons, against a measured 1.2 and 2.8 (Supardan and colleagues, 2019)."], "quench_ps": 13.8, "partly_crystallised": false, "strongest_bragg_peak_of_the_cations": 0.179, "barriers_ev": {"electrons": 1.944, "holes": 2.749}, "r2scan_gap_at_one_k_point_ev": 2.396, "largest_force_left_ev_angstrom": 0.802, "structure_from_learned_potential": {"lattice_angstrom": [[9.567, 5.524, 0.0], [-9.567, 5.524, 0.0], [0.0, 0.0, 49.31]], "sites_fractional": [["Ga", 0.9969, 0.4943, 0.5688], ["Ga", 0.1705, 0.8318, 0.568], ["Ga", 0.9985, 0.9938, 0.5672], ["Ga", 0.1721, 0.3278, 0.5707], ["Ga", 0.3339, 0.6729, 0.5716], ["Ga", 0.3305, 0.1632, 0.5674], ["Ga", 0.5054, 0.5024, 0.5693], ["Ga", 0.6637, 0.828, 0.5701], ["Ga", 0.5107, 0.0044, 0.5697], ["Ga", 0.668, 0.3349, 0.5668], ["Ga", 0.8398, 0.6671, 0.5683], ["Ga", 0.8371, 0.1659, 0.5665], ["N", 0.1652, 0.6625, 0.5565], ["N", 0.3399, 0.9992, 0.5566], ["N", 0.1632, 0.1622, 0.5545], ["N", 0.3368, 0.5036, 0.559], ["N", 0.5003, 0.834, 0.5564], ["N", 0.4962, 0.3326, 0.5557], ["N", 0.6702, 0.6665, 0.5557], ["N", 0.8299, 0.9946, 0.5562], ["N", 0.6716, 0.1706, 0.5547], ["N", 0.8363, 0.4991, 0.5544], ["N", 0.0047, 0.8295, 0.5546], ["N", 0.0077, 0.3318, 0.5564], ["Ga", 0.1665, 0.6659, 0.5168], ["Ga", 0.3347, 0.9998, 0.5166], ["Ga", 0.1659, 0.1665, 0.5158], ["Ga", 0.3337, 0.5009, 0.5176], ["Ga", 0.4998, 0.8333, 0.517], ["Ga", 0.4993, 0.3336, 0.5161], ["Ga", 0.6672, 0.6669, 0.5165], ["Ga", 0.8323, 0.9984, 0.5164], ["Ga", 0.6667, 0.167, 0.5158], ["Ga", 0.8343, 0.5003, 0.5158], ["Ga", 0.0004, 0.8322, 0.5157], ["Ga", 0.0018, 0.3336, 0.5166], ["N", 0.0, 0.5, 0.5034], ["N", 0.1667, 0.8333, 0.5034], ["N", 0.0, 0.0, 0.5034], ["N", 0.1667, 0.3333, 0.5034], ["N", 0.3333, 0.6667, 0.5034], ["N", 0.3333, 0.1667, 0.5034], ["N", 0.5, 0.5, 0.5034], ["N", 0.6667, 0.8333, 0.5034], ["N", 0.5, 0.0, 0.5034], ["N", 0.6667, 0.3333, 0.5034], ["N", 0.8333, 0.6667, 0.5034], ["N", 0.8333, 0.1667, 0.5034], ["Ga", 0.0, 0.5, 0.4637], ["Ga", 0.1667, 0.8333, 0.4637], ["Ga", 0.0, 0.0, 0.4637], ["Ga", 0.1667, 0.3333, 0.4637], ["Ga", 0.3333, 0.6667, 0.4637], ["Ga", 0.3333, 0.1667, 0.4637], ["Ga", 0.5, 0.5, 0.4637], ["Ga", 0.6667, 0.8333, 0.4637], ["Ga", 0.5, 0.0, 0.4637], ["Ga", 0.6667, 0.3333, 0.4637], ["Ga", 0.8333, 0.6667, 0.4637], ["Ga", 0.8333, 0.1667, 0.4637], ["N", 0.1667, 0.6667, 0.4507], ["N", 0.3333, 1.0, 0.4507], ["N", 0.1667, 0.1667, 0.4507], ["N", 0.3333, 0.5, 0.4507], ["N", 0.5, 0.8333, 0.4507], ["N", 0.5, 0.3333, 0.4507], ["N", 0.6667, 0.6667, 0.4507], ["N", 0.8333, 1.0, 0.4507], ["N", 0.6667, 0.1667, 0.4507], ["N", 0.8333, 0.5, 0.4507], ["N", 0.0, 0.8333, 0.4507], ["N", 1.0, 0.3333, 0.4507], ["Ga", 0.1667, 0.6667, 0.411], ["Ga", 0.3333, 1.0, 0.411], ["Ga", 0.1667, 0.1667, 0.411], ["Ga", 0.3333, 0.5, 0.411], ["Ga", 0.5, 0.8333, 0.411], ["Ga", 0.5, 0.3333, 0.411], ["Ga", 0.6667, 0.6667, 0.411], ["Ga", 0.8333, 1.0, 0.411], ["Ga", 0.6667, 0.1667, 0.411], ["Ga", 0.8333, 0.5, 0.411], ["Ga", 0.0, 0.8333, 0.411], ["Ga", 1.0, 0.3333, 0.411], ["N", 0.0, 0.5, 0.398], ["N", 0.1667, 0.8333, 0.398], ["N", 0.0, 0.0, 0.398], ["N", 0.1667, 0.3333, 0.398], ["N", 0.3333, 0.6667, 0.398], ["N", 0.3333, 0.1667, 0.398], ["N", 0.5, 0.5, 0.398], ["N", 0.6667, 0.8333, 0.398], ["N", 0.5, 0.0, 0.398], ["N", 0.6667, 0.3333, 0.398], ["N", 0.8333, 0.6667, 0.398], ["N", 0.8333, 0.1667, 0.398], ["Ga", 0.0, 0.5, 0.3583], ["Ga", 0.1667, 0.8333, 0.3583], ["Ga", 0.0, 0.0, 0.3583], ["Ga", 0.1667, 0.3333, 0.3583], ["Ga", 0.3333, 0.6667, 0.3583], ["Ga", 0.3333, 0.1667, 0.3583], ["Ga", 0.5, 0.5, 0.3583], ["Ga", 0.6667, 0.8333, 0.3583], ["Ga", 0.5, 0.0, 0.3583], ["Ga", 0.6667, 0.3333, 0.3583], ["Ga", 0.8333, 0.6667, 0.3583], ["Ga", 0.8333, 0.1667, 0.3583], ["N", 0.1667, 0.6667, 0.3453], ["N", 0.3333, 1.0, 0.3453], ["N", 0.1667, 0.1667, 0.3453], ["N", 0.3333, 0.5, 0.3453], ["N", 0.5, 0.8333, 0.3453], ["N", 0.5, 0.3333, 0.3453], ["N", 0.6667, 0.6667, 0.3453], ["N", 0.8333, 1.0, 0.3453], ["N", 0.6667, 0.1667, 0.3453], ["N", 0.8333, 0.5, 0.3453], ["N", 0.0, 0.8333, 0.3453], ["N", 1.0, 0.3333, 0.3453], ["H", 0.3333, 1.0, 0.3247], ["H", 0.1667, 0.1667, 0.3247], ["H", 0.3333, 0.5, 0.3247], ["H", 0.5, 0.8333, 0.3247], ["H", 0.6667, 0.6667, 0.3247], ["H", 0.6667, 0.1667, 0.3247], ["H", 0.8333, 0.5, 0.3247], ["H", 0.0, 0.8333, 0.3247], ["H", 1.0, 0.3333, 0.3247], ["Ga", 0.0117, 0.5024, 0.0012], ["Ga", 0.1702, 0.8369, 0.0007], ["Ga", 0.0047, 0.0028, 0.9987], ["Ga", 0.1644, 0.3279, 0.9999], ["Ga", 0.341, 0.669, 0.9997], ["Ga", 0.3353, 0.1691, 0.0028], ["Ga", 0.5033, 0.5009, 0.0038], ["Ga", 0.6694, 0.8422, 0.9985], ["Ga", 0.4966, 0.0004, 0.9996], ["Ga", 0.6702, 0.3468, 0.0011], ["Ga", 0.8333, 0.662, 0.9995], ["Ga", 0.8371, 0.1751, 0.9976], ["N", 0.176, 0.6726, 0.0129], ["N", 0.3328, 0.0009, 0.0141], ["N", 0.1664, 0.1648, 0.0148], ["N", 0.3334, 0.4971, 0.0127], ["N", 0.5053, 0.8386, 0.0133], ["N", 0.5032, 0.3369, 0.015], ["N", 0.6701, 0.6735, 0.0115], ["N", 0.8384, 0.0072, 0.0115], ["N", 0.6646, 0.1717, 0.011], ["N", 0.8447, 0.5035, 0.0139], ["N", 0.9988, 0.831, 0.012], ["N", 0.0024, 0.3332, 0.0138], ["Ga", 0.1681, 0.6675, 0.0525], ["Ga", 0.3334, 0.9998, 0.0531], ["Ga", 0.1658, 0.1662, 0.0531], ["Ga", 0.3319, 0.4989, 0.0527], ["Ga", 0.5011, 0.8342, 0.0524], ["Ga", 0.5003, 0.3331, 0.054], ["Ga", 0.6683, 0.6692, 0.0524], ["Ga", 0.8349, 0.002, 0.0515], ["Ga", 0.6667, 0.167, 0.0516], ["Ga", 0.8353, 0.5006, 0.053], ["Ga", 0.0001, 0.8337, 0.0521], ["Ga", 0.9998, 0.3324, 0.0527], ["N", 0.0, 0.5, 0.0657], ["N", 0.1667, 0.8333, 0.0657], ["N", 0.0, 0.0, 0.0657], ["N", 0.1667, 0.3333, 0.0657], ["N", 0.3333, 0.6667, 0.0657], ["N", 0.3333, 0.1667, 0.0657], ["N", 0.5, 0.5, 0.0657], ["N", 0.6667, 0.8333, 0.0657], ["N", 0.5, 0.0, 0.0657], ["N", 0.6667, 0.3333, 0.0657], ["N", 0.8333, 0.6667, 0.0657], ["N", 0.8333, 0.1667, 0.0657], ["Ga", 0.0, 0.5, 0.1053], ["Ga", 0.1667, 0.8333, 0.1053], ["Ga", 0.0, 0.0, 0.1053], ["Ga", 0.1667, 0.3333, 0.1053], ["Ga", 0.3333, 0.6667, 0.1053], ["Ga", 0.3333, 0.1667, 0.1053], ["Ga", 0.5, 0.5, 0.1053], ["Ga", 0.6667, 0.8333, 0.1053], ["Ga", 0.5, 0.0, 0.1053], ["Ga", 0.6667, 0.3333, 0.1053], ["Ga", 0.8333, 0.6667, 0.1053], ["Ga", 0.8333, 0.1667, 0.1053], ["N", 0.1667, 0.6667, 0.1183], ["N", 0.3333, 1.0, 0.1183], ["N", 0.1667, 0.1667, 0.1183], ["N", 0.3333, 0.5, 0.1183], ["N", 0.5, 0.8333, 0.1183], ["N", 0.5, 0.3333, 0.1183], ["N", 0.6667, 0.6667, 0.1183], ["N", 0.8333, 1.0, 0.1183], ["N", 0.6667, 0.1667, 0.1183], ["N", 0.8333, 0.5, 0.1183], ["N", 0.0, 0.8333, 0.1183], ["N", 1.0, 0.3333, 0.1183], ["Ga", 0.1667, 0.6667, 0.158], ["Ga", 0.3333, 1.0, 0.158], ["Ga", 0.1667, 0.1667, 0.158], ["Ga", 0.3333, 0.5, 0.158], ["Ga", 0.5, 0.8333, 0.158], ["Ga", 0.5, 0.3333, 0.158], ["Ga", 0.6667, 0.6667, 0.158], ["Ga", 0.8333, 1.0, 0.158], ["Ga", 0.6667, 0.1667, 0.158], ["Ga", 0.8333, 0.5, 0.158], ["Ga", 0.0, 0.8333, 0.158], ["Ga", 1.0, 0.3333, 0.158], ["N", 0.0, 0.5, 0.171], ["N", 0.1667, 0.8333, 0.171], ["N", 0.0, 0.0, 0.171], ["N", 0.1667, 0.3333, 0.171], ["N", 0.3333, 0.6667, 0.171], ["N", 0.3333, 0.1667, 0.171], ["N", 0.5, 0.5, 0.171], ["N", 0.6667, 0.8333, 0.171], ["N", 0.5, 0.0, 0.171], ["N", 0.6667, 0.3333, 0.171], ["N", 0.8333, 0.6667, 0.171], ["N", 0.8333, 0.1667, 0.171], ["Ga", 0.0, 0.5, 0.2107], ["Ga", 0.1667, 0.8333, 0.2107], ["Ga", 0.0, 0.0, 0.2107], ["Ga", 0.1667, 0.3333, 0.2107], ["Ga", 0.3333, 0.6667, 0.2107], ["Ga", 0.3333, 0.1667, 0.2107], ["Ga", 0.5, 0.5, 0.2107], ["Ga", 0.6667, 0.8333, 0.2107], ["Ga", 0.5, 0.0, 0.2107], ["Ga", 0.6667, 0.3333, 0.2107], ["Ga", 0.8333, 0.6667, 0.2107], ["Ga", 0.8333, 0.1667, 0.2107], ["N", 0.1667, 0.6667, 0.2237], ["N", 0.3333, 1.0, 0.2237], ["N", 0.1667, 0.1667, 0.2237], ["N", 0.3333, 0.5, 0.2237], ["N", 0.5, 0.8333, 0.2237], ["N", 0.5, 0.3333, 0.2237], ["N", 0.6667, 0.6667, 0.2237], ["N", 0.8333, 1.0, 0.2237], ["N", 0.6667, 0.1667, 0.2237], ["N", 0.8333, 0.5, 0.2237], ["N", 0.0, 0.8333, 0.2237], ["N", 1.0, 0.3333, 0.2237], ["H", 0.3333, 1.0, 0.2444], ["H", 0.1667, 0.1667, 0.2444], ["H", 0.3333, 0.5, 0.2444], ["H", 0.5, 0.8333, 0.2444], ["H", 0.6667, 0.6667, 0.2444], ["H", 0.6667, 0.1667, 0.2444], ["H", 0.8333, 0.5, 0.2444], ["H", 0.0, 0.8333, 0.2444], ["H", 1.0, 0.3333, 0.2444], ["O", 0.0425, 0.8152, 0.6489], ["O", 0.1896, 0.2958, 0.6072], ["O", 0.55, 0.7016, 0.787], ["O", 0.7468, 0.3426, 0.6853], ["O", 0.1955, 0.4816, 0.6854], ["O", 0.3452, 0.9042, 0.651], ["B", 0.5089, 0.7961, 0.7929], ["O", 0.8158, 0.1817, 0.801], ["O", 0.6675, 0.6681, 0.8646], ["O", 0.2479, 0.1995, 0.9186], ["O", 0.0994, 0.6768, 0.8128], ["Ge", 0.2402, 0.2948, 0.7517], ["O", 0.6606, 0.3704, 0.6029], ["O", 0.2536, 0.5689, 0.9015], ["O", 0.3738, 0.4323, 0.8132], ["O", 0.7606, 0.7537, 0.6495], ["O", 0.7758, 0.253, 0.7272], ["O", 0.031, 0.6363, 0.9161], ["O", 0.6817, 0.4853, 0.9735], ["Ge", 0.1904, 0.3366, 0.8117], ["O", 0.722, 0.2277, 0.6373], ["Ge", 0.4879, 0.5221, 0.7866], ["O", 0.6256, 0.9264, 0.7079], ["O", 0.9817, 0.4734, 0.6058], ["O", 0.4735, 0.5925, 0.6541], ["O", 0.1687, 0.0288, 0.8722], ["O", 0.1233, 0.4339, 0.826], ["O", 0.9749, 0.3667, 0.9119], ["O", 0.7545, 0.0151, 0.9088], ["Ge", 0.3618, 0.3727, 0.9087], ["B", 0.6862, 0.5009, 0.6068], ["O", 0.586, 0.4712, 0.6708], ["B", 0.4756, 0.4965, 0.6716], ["O", 0.8237, 0.2113, 0.9616], ["Ge", 0.0944, 0.9414, 0.6232], ["B", 0.0848, 0.7605, 0.723], ["O", 0.3651, 0.4794, 0.9346], ["B", 0.4954, 0.9002, 0.7144], ["O", 0.0202, 0.9236, 0.7915], ["O", 0.3322, 0.7946, 0.9285], ["Ge", 0.3618, 0.6429, 0.9308], ["B", 0.1236, 0.4915, 0.6637], ["O", 0.9653, 0.9323, 0.6021], ["O", 0.4488, 0.9866, 0.705], ["Ge", 0.6299, 0.6361, 0.8988], ["O", 0.9544, 0.8127, 0.8746], ["Ge", 0.7041, 0.8677, 0.9288], ["O", 0.2314, 0.674, 0.763], ["Ge", 0.0503, 0.7684, 0.9367], ["O", 0.3994, 0.672, 0.9656], ["Ge", 0.8271, 0.8073, 0.8528], ["O", 0.0226, 0.1617, 0.8865], ["B", 0.248, 0.4089, 0.6985], ["O", 0.8655, 0.6892, 0.7774], ["O", 0.1503, 0.6187, 0.654], ["O", 0.613, 0.792, 0.6059], ["Ge", 0.6081, 0.6767, 0.6296], ["O", 0.8935, 0.6687, 0.9585], ["O", 0.1941, 0.8346, 0.9609], ["O", 0.4476, 0.9626, 0.964], ["O", 0.2786, 0.1335, 0.6031], ["O", 0.1869, 0.7268, 0.7192], ["Ge", 0.0376, 0.5255, 0.8325], ["O", 0.453, 0.1833, 0.6698], ["B", 0.0726, 0.916, 0.8869], ["O", 0.9061, 0.9159, 0.6833], ["Ge", 0.0842, 0.5354, 0.8983], ["B", 0.7596, 0.5534, 0.7758], ["O", 0.8121, 0.206, 0.8643], ["O", 0.0965, 0.9069, 0.9141], ["O", 0.1433, 0.1071, 0.6393], ["Ge", 0.1581, 0.9662, 0.7688], ["O", 0.3928, 0.7647, 0.8087], ["O", 0.133, 0.2931, 0.7782], ["Ge", 0.7759, 0.2405, 0.8317], ["O", 0.3472, 0.2005, 0.9669], ["O", 0.8364, 0.7598, 0.8202], ["O", 0.1816, 0.3265, 0.7208], ["O", 0.3213, 0.7023, 0.608], ["B", 0.2078, 0.1908, 0.6167], ["O", 0.7925, 0.4285, 0.9389], ["B", 0.7114, 0.0066, 0.6871], ["O", 0.2807, 0.9338, 0.7858], ["Ge", 0.5814, 0.3281, 0.6874], ["O", 0.0429, 0.5023, 0.9647], ["O", 0.7881, 0.4686, 0.7599], ["O", 0.17, 0.8388, 0.6069], ["Ge", 0.6736, 0.3082, 0.7449], ["O", 0.0856, 0.8456, 0.7427], ["O", 0.5942, 0.14, 0.8242], ["B", 0.7692, 0.2485, 0.6997], ["O", 0.7811, 0.1472, 0.6861], ["B", 0.2798, 0.7326, 0.7381], ["O", 0.0141, 0.3656, 0.6545], ["O", 0.4059, 0.4435, 0.7558], ["B", 0.9085, 0.7925, 0.7963], ["O", 0.3729, 0.4221, 0.6902], ["O", 0.0628, 0.578, 0.8658], ["O", 0.2378, 0.134, 0.7549], ["B", 0.3363, 0.8674, 0.9506], ["O", 0.1302, 0.2778, 0.9643], ["O", 0.052, 0.998, 0.9625], ["Ge", 0.9006, 0.3347, 0.6277], ["O", 0.774, 0.7589, 0.9184], ["O", 0.5382, 0.7294, 0.9128], ["O", 0.8088, 0.6221, 0.6046], ["B", 0.6888, 0.1366, 0.616], ["B", 0.795, 0.8666, 0.6657], ["O", 0.5639, 0.5184, 0.609], ["O", 0.309, 0.3455, 0.8743], ["Ge", 0.1888, 0.166, 0.9524], ["Ge", 0.2503, 0.765, 0.7932], ["O", 0.5894, 0.9271, 0.7822], ["Ge", 0.3545, 0.0076, 0.6788], ["O", 0.549, 0.4584, 0.9039], ["O", 0.4181, 0.7914, 0.7317], ["O", 0.7209, 0.9347, 0.6651], ["Ge", 0.0265, 0.8583, 0.6821], ["O", 0.5781, 0.1694, 0.767], ["O", 0.1342, 0.1878, 0.8319], ["O", 0.8253, 0.1712, 0.6046], ["O", 0.7064, 0.8904, 0.9625], ["O", 0.6329, 0.5005, 0.7884], ["Ge", 0.2408, 0.7562, 0.6311], ["Ge", 0.8473, 0.0826, 0.8784], ["Ge", 0.1636, 0.1829, 0.8667], ["O", 0.8562, 0.4227, 0.8285], ["O", 0.5547, 0.3206, 0.7229], ["O", 0.1972, 0.9859, 0.6916], ["O", 0.5658, 0.0458, 0.6056], ["Ge", 0.6347, 0.0959, 0.7916], ["B", 0.7864, 0.5227, 0.9547], ["O", 0.9827, 0.7163, 0.7033], ["Ge", 0.9151, 0.3682, 0.9447], ["O", 0.8081, 0.955, 0.8534]]}, "structure_after_r2scan": {"lattice_angstrom": [[9.567, 5.524, 0.0], [-9.567, 5.524, 0.0], [0.0, 0.0, 49.31]], "sites_fractional": [["Ga", 0.9949, 0.4939, 0.5687], ["Ga", 0.1661, 0.8312, 0.5682], ["Ga", 0.9921, 0.9927, 0.5665], ["Ga", 0.1654, 0.324, 0.5713], ["Ga", 0.332, 0.6735, 0.5724], ["Ga", 0.3324, 0.1682, 0.5682], ["Ga", 0.5023, 0.5003, 0.5696], ["Ga", 0.6585, 0.8259, 0.5698], ["Ga", 0.5071, 0.0041, 0.5701], ["Ga", 0.6669, 0.3363, 0.5669], ["Ga", 0.8361, 0.6667, 0.5682], ["Ga", 0.833, 0.1655, 0.5665], ["N", 0.163, 0.6629, 0.5566], ["N", 0.3362, 0.9999, 0.5575], ["N", 0.1607, 0.1598, 0.5549], ["N", 0.3327, 0.5013, 0.5599], ["N", 0.4961, 0.8342, 0.5562], ["N", 0.4975, 0.3346, 0.5552], ["N", 0.667, 0.6656, 0.5558], ["N", 0.8243, 0.9942, 0.5558], ["N", 0.6682, 0.1705, 0.555], ["N", 0.8352, 0.5002, 0.5544], ["N", 0.0016, 0.8297, 0.5546], ["N", 0.0038, 0.3306, 0.5563], ["Ga", 0.1663, 0.666, 0.5169], ["Ga", 0.3342, 0.0002, 0.517], ["Ga", 0.166, 0.1664, 0.5161], ["Ga", 0.3331, 0.5007, 0.5179], ["Ga", 0.499, 0.8334, 0.5169], ["Ga", 0.4996, 0.334, 0.516], ["Ga", 0.6667, 0.6666, 0.5165], ["Ga", 0.8312, 0.9985, 0.5161], ["Ga", 0.6662, 0.1671, 0.5159], ["Ga", 0.8341, 0.5004, 0.5158], ["Ga", 0.0001, 0.8322, 0.5157], ["Ga", 0.0014, 0.3336, 0.5166], ["N", 0.0, 0.5, 0.5034], ["N", 0.1667, 0.8333, 0.5034], ["N", 0.0, 0.0, 0.5034], ["N", 0.1667, 0.3333, 0.5034], ["N", 0.3333, 0.6667, 0.5034], ["N", 0.3333, 0.1667, 0.5034], ["N", 0.5, 0.5, 0.5034], ["N", 0.6667, 0.8333, 0.5034], ["N", 0.5, 0.0, 0.5034], ["N", 0.6667, 0.3333, 0.5034], ["N", 0.8333, 0.6667, 0.5034], ["N", 0.8333, 0.1667, 0.5034], ["Ga", 0.0, 0.5, 0.4637], ["Ga", 0.1667, 0.8333, 0.4637], ["Ga", 0.0, 0.0, 0.4637], ["Ga", 0.1667, 0.3333, 0.4637], ["Ga", 0.3333, 0.6667, 0.4637], ["Ga", 0.3333, 0.1667, 0.4637], ["Ga", 0.5, 0.5, 0.4637], ["Ga", 0.6667, 0.8333, 0.4637], ["Ga", 0.5, 0.0, 0.4637], ["Ga", 0.6667, 0.3333, 0.4637], ["Ga", 0.8333, 0.6667, 0.4637], ["Ga", 0.8333, 0.1667, 0.4637], ["N", 0.1667, 0.6667, 0.4507], ["N", 0.3333, 1.0, 0.4507], ["N", 0.1667, 0.1667, 0.4507], ["N", 0.3333, 0.5, 0.4507], ["N", 0.5, 0.8333, 0.4507], ["N", 0.5, 0.3333, 0.4507], ["N", 0.6667, 0.6667, 0.4507], ["N", 0.8333, 1.0, 0.4507], ["N", 0.6667, 0.1667, 0.4507], ["N", 0.8333, 0.5, 0.4507], ["N", 0.0, 0.8333, 0.4507], ["N", 1.0, 0.3333, 0.4507], ["Ga", 0.1667, 0.6667, 0.411], ["Ga", 0.3333, 1.0, 0.411], ["Ga", 0.1667, 0.1667, 0.411], ["Ga", 0.3333, 0.5, 0.411], ["Ga", 0.5, 0.8333, 0.411], ["Ga", 0.5, 0.3333, 0.411], ["Ga", 0.6667, 0.6667, 0.411], ["Ga", 0.8333, 1.0, 0.411], ["Ga", 0.6667, 0.1667, 0.411], ["Ga", 0.8333, 0.5, 0.411], ["Ga", 0.0, 0.8333, 0.411], ["Ga", 1.0, 0.3333, 0.411], ["N", 0.0, 0.5, 0.398], ["N", 0.1667, 0.8333, 0.398], ["N", 0.0, 0.0, 0.398], ["N", 0.1667, 0.3333, 0.398], ["N", 0.3333, 0.6667, 0.398], ["N", 0.3333, 0.1667, 0.398], ["N", 0.5, 0.5, 0.398], ["N", 0.6667, 0.8333, 0.398], ["N", 0.5, 0.0, 0.398], ["N", 0.6667, 0.3333, 0.398], ["N", 0.8333, 0.6667, 0.398], ["N", 0.8333, 0.1667, 0.398], ["Ga", 0.0, 0.5, 0.3583], ["Ga", 0.1667, 0.8333, 0.3583], ["Ga", 0.0, 0.0, 0.3583], ["Ga", 0.1667, 0.3333, 0.3583], ["Ga", 0.3333, 0.6667, 0.3583], ["Ga", 0.3333, 0.1667, 0.3583], ["Ga", 0.5, 0.5, 0.3583], ["Ga", 0.6667, 0.8333, 0.3583], ["Ga", 0.5, 0.0, 0.3583], ["Ga", 0.6667, 0.3333, 0.3583], ["Ga", 0.8333, 0.6667, 0.3583], ["Ga", 0.8333, 0.1667, 0.3583], ["N", 0.1667, 0.6667, 0.3453], ["N", 0.3333, 1.0, 0.3453], ["N", 0.1667, 0.1667, 0.3453], ["N", 0.3333, 0.5, 0.3453], ["N", 0.5, 0.8333, 0.3453], ["N", 0.5, 0.3333, 0.3453], ["N", 0.6667, 0.6667, 0.3453], ["N", 0.8333, 1.0, 0.3453], ["N", 0.6667, 0.1667, 0.3453], ["N", 0.8333, 0.5, 0.3453], ["N", 0.0, 0.8333, 0.3453], ["N", 1.0, 0.3333, 0.3453], ["H", 0.3333, 1.0, 0.3247], ["H", 0.1667, 0.1667, 0.3247], ["H", 0.3333, 0.5, 0.3247], ["H", 0.5, 0.8333, 0.3247], ["H", 0.6667, 0.6667, 0.3247], ["H", 0.6667, 0.1667, 0.3247], ["H", 0.8333, 0.5, 0.3247], ["H", 0.0, 0.8333, 0.3247], ["H", 1.0, 0.3333, 0.3247], ["Ga", 0.0066, 0.5031, 0.0006], ["Ga", 0.1713, 0.8371, 0.0014], ["Ga", 0.0023, 0.0016, 0.9996], ["Ga", 0.1635, 0.3257, 0.9998], ["Ga", 0.3355, 0.6642, 0.9992], ["Ga", 0.3335, 0.1665, 0.0022], ["Ga", 0.5151, 0.5027, 0.9992], ["Ga", 0.6662, 0.8405, 0.9994], ["Ga", 0.4933, 0.9961, 0.9993], ["Ga", 0.6665, 0.3332, 0.0023], ["Ga", 0.8369, 0.6744, 0.0022], ["Ga", 0.8387, 0.1749, 0.9965], ["N", 0.1714, 0.6699, 0.0132], ["N", 0.3334, 0.0011, 0.0146], ["N", 0.1655, 0.1627, 0.0148], ["N", 0.3384, 0.495, 0.0107], ["N", 0.4995, 0.8339, 0.0132], ["N", 0.5024, 0.3326, 0.0141], ["N", 0.6714, 0.6771, 0.0134], ["N", 0.8377, 0.007, 0.0113], ["N", 0.6644, 0.1639, 0.0116], ["N", 0.834, 0.5012, 0.0125], ["N", 0.0041, 0.8365, 0.0135], ["N", 0.0024, 0.3351, 0.0134], ["Ga", 0.168, 0.6674, 0.0527], ["Ga", 0.3337, 0.0002, 0.0532], ["Ga", 0.1661, 0.1662, 0.0532], ["Ga", 0.334, 0.499, 0.0516], ["Ga", 0.5001, 0.8337, 0.0523], ["Ga", 0.4996, 0.3334, 0.0534], ["Ga", 0.6666, 0.6686, 0.0528], ["Ga", 0.8344, 0.0019, 0.0515], ["Ga", 0.6662, 0.1654, 0.052], ["Ga", 0.834, 0.5004, 0.0528], ["Ga", 0.0012, 0.8348, 0.0531], ["Ga", 0.9998, 0.3326, 0.0524], ["N", 0.0, 0.5, 0.0657], ["N", 0.1667, 0.8333, 0.0657], ["N", 0.0, 0.0, 0.0657], ["N", 0.1667, 0.3333, 0.0657], ["N", 0.3333, 0.6667, 0.0657], ["N", 0.3333, 0.1667, 0.0657], ["N", 0.5, 0.5, 0.0657], ["N", 0.6667, 0.8333, 0.0657], ["N", 0.5, 0.0, 0.0657], ["N", 0.6667, 0.3333, 0.0657], ["N", 0.8333, 0.6667, 0.0657], ["N", 0.8333, 0.1667, 0.0657], ["Ga", 0.0, 0.5, 0.1053], ["Ga", 0.1667, 0.8333, 0.1053], ["Ga", 0.0, 0.0, 0.1053], ["Ga", 0.1667, 0.3333, 0.1053], ["Ga", 0.3333, 0.6667, 0.1053], ["Ga", 0.3333, 0.1667, 0.1053], ["Ga", 0.5, 0.5, 0.1053], ["Ga", 0.6667, 0.8333, 0.1053], ["Ga", 0.5, 0.0, 0.1053], ["Ga", 0.6667, 0.3333, 0.1053], ["Ga", 0.8333, 0.6667, 0.1053], ["Ga", 0.8333, 0.1667, 0.1053], ["N", 0.1667, 0.6667, 0.1183], ["N", 0.3333, 1.0, 0.1183], ["N", 0.1667, 0.1667, 0.1183], ["N", 0.3333, 0.5, 0.1183], ["N", 0.5, 0.8333, 0.1183], ["N", 0.5, 0.3333, 0.1183], ["N", 0.6667, 0.6667, 0.1183], ["N", 0.8333, 1.0, 0.1183], ["N", 0.6667, 0.1667, 0.1183], ["N", 0.8333, 0.5, 0.1183], ["N", 0.0, 0.8333, 0.1183], ["N", 1.0, 0.3333, 0.1183], ["Ga", 0.1667, 0.6667, 0.158], ["Ga", 0.3333, 1.0, 0.158], ["Ga", 0.1667, 0.1667, 0.158], ["Ga", 0.3333, 0.5, 0.158], ["Ga", 0.5, 0.8333, 0.158], ["Ga", 0.5, 0.3333, 0.158], ["Ga", 0.6667, 0.6667, 0.158], ["Ga", 0.8333, 1.0, 0.158], ["Ga", 0.6667, 0.1667, 0.158], ["Ga", 0.8333, 0.5, 0.158], ["Ga", 0.0, 0.8333, 0.158], ["Ga", 1.0, 0.3333, 0.158], ["N", 0.0, 0.5, 0.171], ["N", 0.1667, 0.8333, 0.171], ["N", 0.0, 0.0, 0.171], ["N", 0.1667, 0.3333, 0.171], ["N", 0.3333, 0.6667, 0.171], ["N", 0.3333, 0.1667, 0.171], ["N", 0.5, 0.5, 0.171], ["N", 0.6667, 0.8333, 0.171], ["N", 0.5, 0.0, 0.171], ["N", 0.6667, 0.3333, 0.171], ["N", 0.8333, 0.6667, 0.171], ["N", 0.8333, 0.1667, 0.171], ["Ga", 0.0, 0.5, 0.2107], ["Ga", 0.1667, 0.8333, 0.2107], ["Ga", 0.0, 0.0, 0.2107], ["Ga", 0.1667, 0.3333, 0.2107], ["Ga", 0.3333, 0.6667, 0.2107], ["Ga", 0.3333, 0.1667, 0.2107], ["Ga", 0.5, 0.5, 0.2107], ["Ga", 0.6667, 0.8333, 0.2107], ["Ga", 0.5, 0.0, 0.2107], ["Ga", 0.6667, 0.3333, 0.2107], ["Ga", 0.8333, 0.6667, 0.2107], ["Ga", 0.8333, 0.1667, 0.2107], ["N", 0.1667, 0.6667, 0.2237], ["N", 0.3333, 1.0, 0.2237], ["N", 0.1667, 0.1667, 0.2237], ["N", 0.3333, 0.5, 0.2237], ["N", 0.5, 0.8333, 0.2237], ["N", 0.5, 0.3333, 0.2237], ["N", 0.6667, 0.6667, 0.2237], ["N", 0.8333, 1.0, 0.2237], ["N", 0.6667, 0.1667, 0.2237], ["N", 0.8333, 0.5, 0.2237], ["N", 0.0, 0.8333, 0.2237], ["N", 1.0, 0.3333, 0.2237], ["H", 0.3333, 1.0, 0.2444], ["H", 0.1667, 0.1667, 0.2444], ["H", 0.3333, 0.5, 0.2444], ["H", 0.5, 0.8333, 0.2444], ["H", 0.6667, 0.6667, 0.2444], ["H", 0.6667, 0.1667, 0.2444], ["H", 0.8333, 0.5, 0.2444], ["H", 0.0, 0.8333, 0.2444], ["H", 1.0, 0.3333, 0.2444], ["O", 0.9932, 0.7911, 0.6499], ["O", 0.1475, 0.267, 0.6073], ["O", 0.5001, 0.7115, 0.7885], ["O", 0.696, 0.3286, 0.6879], ["O", 0.1672, 0.4903, 0.6881], ["O", 0.3161, 0.8975, 0.6518], ["B", 0.4482, 0.7968, 0.7949], ["O", 0.748, 0.1812, 0.8021], ["O", 0.628, 0.6655, 0.8666], ["O", 0.2173, 0.1998, 0.9179], ["O", 0.0376, 0.6691, 0.8135], ["Ge", 0.1947, 0.3026, 0.7544], ["O", 0.6641, 0.3742, 0.603], ["O", 0.2035, 0.5965, 0.8999], ["O", 0.3192, 0.4531, 0.8157], ["O", 0.7254, 0.756, 0.6496], ["O", 0.705, 0.236, 0.7311], ["O", 0.982, 0.6535, 0.9222], ["O", 0.6147, 0.5075, 0.9683], ["Ge", 0.1366, 0.3494, 0.8134], ["O", 0.7165, 0.226, 0.638], ["Ge", 0.4382, 0.5317, 0.7893], ["O", 0.5691, 0.9089, 0.7089], ["O", 0.9772, 0.471, 0.6058], ["O", 0.4331, 0.579, 0.6519], ["O", 0.126, 0.0341, 0.8697], ["O", 0.0542, 0.4256, 0.8307], ["O", 0.9235, 0.3898, 0.9116], ["O", 0.7115, 0.0105, 0.9098], ["Ge", 0.3088, 0.3751, 0.9079], ["B", 0.6869, 0.5035, 0.6073], ["O", 0.5469, 0.4642, 0.6705], ["B", 0.4345, 0.4862, 0.6704], ["O", 0.8139, 0.2192, 0.9618], ["Ge", 0.0434, 0.9077, 0.6231], ["B", 0.0313, 0.7685, 0.7253], ["O", 0.2869, 0.474, 0.9321], ["B", 0.4416, 0.8912, 0.7154], ["O", 0.9675, 0.9212, 0.7943], ["O", 0.3139, 0.8186, 0.9271], ["Ge", 0.3152, 0.6526, 0.929], ["B", 0.1016, 0.4929, 0.6649], ["O", 0.9303, 0.9176, 0.6006], ["O", 0.4031, 0.9841, 0.7058], ["Ge", 0.5871, 0.6337, 0.9004], ["O", 0.9127, 0.8213, 0.8775], ["Ge", 0.6612, 0.8647, 0.9301], ["O", 0.177, 0.6725, 0.7649], ["Ge", 0.0247, 0.806, 0.9408], ["O", 0.3644, 0.6826, 0.9635], ["Ge", 0.7857, 0.8068, 0.8547], ["O", 0.9756, 0.1594, 0.8866], ["B", 0.2142, 0.4083, 0.6996], ["O", 0.8127, 0.6881, 0.7786], ["O", 0.1231, 0.6166, 0.6542], ["O", 0.5773, 0.7699, 0.6038], ["Ge", 0.5767, 0.6645, 0.6293], ["O", 0.8578, 0.6783, 0.9632], ["O", 0.1798, 0.8448, 0.9622], ["O", 0.4357, 0.9724, 0.9641], ["O", 0.3182, 0.1916, 0.604], ["O", 0.1289, 0.7288, 0.7219], ["Ge", 0.9752, 0.5263, 0.8355], ["O", 0.41, 0.1776, 0.6694], ["B", 0.0396, 0.9263, 0.8867], ["O", 0.8767, 0.9281, 0.6809], ["Ge", 0.0338, 0.5644, 0.9002], ["B", 0.7021, 0.5539, 0.7775], ["O", 0.7564, 0.1974, 0.8655], ["O", 0.0815, 0.9224, 0.9127], ["O", 0.1356, 0.0797, 0.6352], ["Ge", 0.1066, 0.9699, 0.7717], ["O", 0.3315, 0.7562, 0.8111], ["O", 0.0865, 0.3151, 0.7792], ["Ge", 0.7154, 0.2373, 0.8339], ["O", 0.322, 0.175, 0.9657], ["O", 0.792, 0.7491, 0.8228], ["O", 0.1475, 0.327, 0.7219], ["O", 0.3041, 0.7051, 0.6081], ["B", 0.2031, 0.1856, 0.6153], ["O", 0.7541, 0.4268, 0.9504], ["B", 0.6613, 0.9951, 0.6896], ["O", 0.2257, 0.9307, 0.7881], ["Ge", 0.5333, 0.3195, 0.6881], ["O", 0.0326, 0.5086, 0.9641], ["O", 0.7211, 0.4666, 0.7604], ["O", 0.1424, 0.8306, 0.6074], ["Ge", 0.6068, 0.3027, 0.7468], ["O", 0.0371, 0.8616, 0.7438], ["O", 0.5318, 0.1383, 0.8275], ["B", 0.7123, 0.2338, 0.7035], ["O", 0.7334, 0.1358, 0.6908], ["B", 0.2233, 0.7313, 0.7399], ["O", 0.003, 0.363, 0.6549], ["O", 0.3621, 0.4474, 0.7586], ["B", 0.8585, 0.7881, 0.7984], ["O", 0.331, 0.4114, 0.689], ["O", 0.9972, 0.5962, 0.8676], ["O", 0.1885, 0.1422, 0.7604], ["B", 0.3211, 0.8821, 0.9507], ["O", 0.0959, 0.239, 0.9667], ["O", 0.0282, 0.9681, 0.9606], ["Ge", 0.8941, 0.3315, 0.6274], ["O", 0.7295, 0.7527, 0.9207], ["O", 0.4964, 0.7275, 0.9134], ["O", 0.8083, 0.6255, 0.6048], ["B", 0.681, 0.1345, 0.6166], ["B", 0.757, 0.8696, 0.6656], ["O", 0.5615, 0.5164, 0.6095], ["O", 0.2551, 0.3492, 0.8739], ["Ge", 0.1678, 0.147, 0.9511], ["Ge", 0.1919, 0.7605, 0.7952], ["O", 0.5159, 0.9284, 0.784], ["Ge", 0.3139, 0.002, 0.6782], ["O", 0.4951, 0.4563, 0.9057], ["O", 0.3599, 0.7849, 0.7328], ["O", 0.6747, 0.9281, 0.667], ["Ge", 0.9834, 0.8539, 0.6818], ["O", 0.5079, 0.1748, 0.7707], ["O", 0.0852, 0.1935, 0.8309], ["O", 0.8175, 0.1699, 0.6046], ["O", 0.6837, 0.8981, 0.9638], ["O", 0.5816, 0.5083, 0.7921], ["Ge", 0.2183, 0.7512, 0.6311], ["Ge", 0.7991, 0.0785, 0.879], ["Ge", 0.1144, 0.1845, 0.8654], ["O", 0.794, 0.4193, 0.8317], ["O", 0.4934, 0.3121, 0.7229], ["O", 0.1554, 0.9774, 0.6906], ["O", 0.5588, 0.0425, 0.6061], ["Ge", 0.5651, 0.0968, 0.7941], ["B", 0.7422, 0.5383, 0.9581], ["O", 0.927, 0.7226, 0.7059], ["Ge", 0.8881, 0.3816, 0.9462], ["O", 0.7616, 0.9515, 0.854]]}, "definitions": "The barrier for holes is the channel's valence edge less the insulator's, and that for electrons is the insulator's conduction edge less the channel's. By our own rule, the glass's valence edge passes over one filled level for every 20 anions, which in oxides usually puts it 0.2 to 0.7 eV under the highest, and with nitrogen can put it further. Its conduction edge passes over up to as many empty levels that are spread over fewer than ten atoms.", "run_times": ["r²SCAN and HSE06 on the channel's crystal (4 atoms): 11 s on 16 vCPUs (Intel Xeon).", "melt, quench and vibrations of the glass with PET-MAD, 6 runs (126 atoms): 2,141 to 2,274 s each on 4 vCPUs (AMD EPYC).", "r²SCAN relaxation of the glass in the DFT code, 6 runs (126 atoms): 242 to 1,157 s each on 16 vCPUs (AMD EPYC, Intel Xeon).", "levels of the glass in the DFT code, once with HSE06 and twice with dielectric-dependent PBE0, 6 runs (126 atoms): 483 to 1,275 s each on 16 vCPUs (AMD EPYC, Intel Xeon).", "melt and quench of the insulator on the channel with PET-MAD, 10 runs (303 atoms): 736 to 1,977 s each on 16 vCPUs (AMD EPYC, Intel Xeon).", "r²SCAN relaxation of the stack in the DFT code, 10 runs (393 atoms): 445 to 1,421 s each on 16 vCPUs (AMD EPYC, Intel Xeon)."]}